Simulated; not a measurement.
{"formula": "Na2CaTiO4", "space_group": "I-42m", "property": "band gap", "method": {"name": "HSE06, without phonons or spin–orbit coupling, but for the values that name the coupling", "program": "dft"}, "notes": ["Coordinates of k are in the reciprocal axes of the conventional cell."], "structure": {"cell": {"a": 4.945, "c": 10.015}, "sites": [["Na", "4d", 0, 0.5, 0.25], ["Ca", "2a", 0, 0, 0], ["Ti", "2b", 0, 0, 0.5], ["O", "8i", 0.2144, 0.2144, 0.3955]], "relaxed_in": "r²SCAN", "starting_structure": "a calculated one, made by putting other elements into a structure from the Materials Project or the Crystallography Open Database and relaxing it with the learned potential PET-OMat"}, "values": {"band_gap_eV": 5.34, "gap_type": "indirect", "valence_top_at": "zone-boundary point k = (0.5, 0.5, 0.5)", "conduction_bottom_at": "Γ", "least_direct_gap_eV": 5.42, "least_direct_gap_at": "Γ", "band_gap_with_spin_orbit_eV": 5.34}, "ground_state": {"method": "r²SCAN", "program": "dft", "energy_above_hull_meV_per_atom": 83, "band_gap_eV": 4.35, "magnetic_order": "none"}, "notes_on_the_results": {"notes": ["Spin–orbit coupling doesn't change the gap in r²SCAN on this structure, and so is taken not to change HSE06's."], "on_the_method": {"known_error": "In our tests on 35 oxides of early transition metals to which it gave over 4 eV, HSE06's gap was always wider than the measured one, mostly an edge of absorption, by 1.0 eV on average."}}, "run_times": {"this_property": ["HSE06 single point with band energies (8 atoms, 75 k-points, bands at 5 k-points): 12 s on 16 vCPUs (AMD EPYC).", "r²SCAN+SOC single point with band energies (8 atoms, 75 k-points, with a search for the band edges over many further k-points): 16 s on 16 vCPUs (Intel Xeon).", "Together these used 7.5 vCPU-minutes.", "Of these, the runs added for a study of the band edges with spin–orbit coupling (methods run: r²SCAN+SOC) used 4.3 vCPU-minutes.", "A calculation may also rest on runs that weren't added for it."]}}